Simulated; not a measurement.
{"formula": "Mg(HSeO3)2", "space_group": "P2_1/c", "property": "spin–orbit splittings at the band edges", "method": {"name": "r²SCAN with spin–orbit coupling", "program": "dft", "known_error": "In our tests on 11 semiconductors with no atom heavier than tellurium, r²SCAN's split-off energies were typically 5% under the measured ones (in Carrier and Wei, arXiv:cond-mat/0403409), while its gaps are usually too narrow, and its spin splittings have had only one test against measurement (Sakano et al., arXiv:1205.3005)."}, "notes": ["The bands, and so the gap, were made self-consistent with spin–orbit coupling, with no atom moved.", "The crystal has an inversion, which with time reversal keeps every level twofold, so no band's spins are split.", "Coordinates of k are in the reciprocal axes of the conventional cell.", "The remaining notes are on the crystal's structure and ground state.", "The gap in r²SCAN is typically 20 to 30% too narrow, by our tests."], "structure": {"cell": {"a": 5.575, "b": 5.259, "c": 10.552, "beta": 120.9}, "sites": [["Mg", "2a", 0, 0, 0], ["H", "4e", 0.2968, 0.0394, 0.5273], ["Se", "4e", 0.3226, 0.6824, 0.3348], ["O", "4e", 0.1745, 0.5753, 0.7202], ["O", "4e", 0.2572, 0.7527, 0.9714], ["O", "4e", 0.3141, 0.2165, 0.5677]], "relaxed_in": "r²SCAN", "starting_structure": "a calculated one from the Materials Project"}, "values": {"r²SCAN_gap_without_the_coupling_eV": 4.89, "r²SCAN_gap_with_the_coupling_eV": 4.88, "valence_top_at": "zone-boundary point k = (0.5, 0.5, 0)", "conduction_bottom_at": "zone-boundary point k = (0.5, 0, 0)", "valence_spin_splitting_meV": 0, "valence_spin_splitting_coefficient_α_eV_Å": 0, "conduction_spin_splitting_meV": 0, "conduction_spin_splitting_coefficient_α_eV_Å": 0}, "ground_state": {"method": "r²SCAN", "program": "dft", "energy_above_hull_meV_per_atom": 0, "magnetic_order": "none"}, "notes_on_the_results": {"notes": ["Without the coupling, neither edge is a threefold level that lies clear of the other bands, so no split-off energy is given."]}, "run_times": {"this_property": ["r²SCAN+SOC single point with band energies (22 atoms, 36 k-points, with a search for the band edges over many further k-points): 15 s on 16 vCPUs (AMD EPYC)."]}}